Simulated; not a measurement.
{"formula": "NaAgMgBr4", "space_group": "Imma", "property": "effective masses", "method": {"name": "r²SCAN+rVV10 without spin–orbit coupling or phonons, as the bare bands' conductivity masses, averaged over each edge's carriers at 300 K", "program": "The DFT code and BoltzTraP2 26.3.1", "known_error": "In our tests against HSE06 with spin–orbit coupling, r²SCAN's mean masses were 8% off for the electrons of 12 semiconductors and 13% off for the holes of nine, which were mostly too light."}, "notes": ["A carrier's mass is the harmonic mean over directions.", "The distance to the next band is the least at one k-point, among the states within 0.1 eV of the edge.", "The remaining notes are on the crystal's structure and ground state.", "r²SCAN+rVV10 puts Cu's and Ag's filled d levels too high, so such a compound's gap is typically 1 to 2 eV too narrow, and can close."], "values": {"electron_mass_mₑ": 0.3, "electron_masses_by_direction_mₑ": {"along b": 0.27, "along c": 0.3, "along a": 0.33}, "electron_density_of_states_mass_mₑ": 0.29, "effective_density_of_conduction_states_at_300_K_per_cm3": 3.9e+18, "conduction_bottom_at": "Γ", "distance_to_the_next_conduction_band_eV": 1.06, "hole_mass_mₑ": 1.4, "hole_masses_by_direction_mₑ": {"along a": 0.72, "along c": 1.9, "along b": 6.4}, "hole_density_of_states_mass_mₑ": 1.9, "effective_density_of_valence_states_at_300_K_per_cm3": 6.7e+19, "valence_top_at": "Γ", "distance_to_the_next_valence_band_eV": 0.03}, "structure": {"cell": {"a": 8.09, "b": 8.024, "c": 11.829}, "sites": [["Na", "4a", 0, 0, 0], ["Ag", "4e", 0, 0.25, 0.6138], ["Mg", "4c", 0.25, 0.25, 0.25], ["Br", "8h", 0, 0.0197, 0.2482], ["Br", "8i", 0.2449, 0.25, 0.0284]], "relaxed_in": "r²SCAN+rVV10", "starting_structure": "a calculated one from the Alexandria database"}, "ground_state": {"method": "r²SCAN+rVV10", "program": "dft", "energy_above_hull_meV_per_atom": 43, "magnetic_order": "none"}, "run_times": {"this_property": ["r²SCAN+rVV10 single point with band energies, 6 runs (14 atoms, 3×3×3 k-mesh): from 9 s (bands at 27 k-points) to 32 s (bands at 320 k-points) on 16 vCPUs (Intel Xeon), summing to 2.0 min.", "BoltzTraP2, band interpolation and Boltzmann transport (14 atoms, 7 bands, 429 irreducible k-points): 14 s on 4 vCPUs (AMD EPYC).", "Together these used 33 vCPU-minutes."]}}